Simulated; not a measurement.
{"formula": "NbNiB2", "space_group": "Pnma", "property": "electric field gradients and quadrupole couplings", "method": {"name": "r²SCAN", "program": "our DFT code", "known_error": "In our tests on 74 crystals, 83 quadrupole couplings of various elements lay typically 10% from the measured ones, and within 25% four times in five, though small ones can be far off."}, "notes": ["The gradients are for atoms at rest. Vzz is the tensor's principal value of largest size. A coupling is the size of eQVzz/h, for the isotope's tabulated quadrupole moment Q (Stone, IAEA, INDC(NDS)-0833, 2021). A site's number counts its element's sites in the structure's order.", "The gradient at Ni is less sure than the known error says. In our repeats of gradients over 0.3 × 10²¹ V/m² that passed our other checks, our DFT code's and VASP's sizes differed by over a quarter at 17 of 48 sites of Ni and 12 of 44 of Ir, against 4% of all others."], "caution": "Some of these results are doubtful; see the notes after them.", "values": {"sites": {"Nb": {"Vzz_1e21_V_per_m2": -3.02, "asymmetry": 0.67, "isotope": "93Nb", "quadrupole_coupling_size_MHz": 23.4, "highest_NQR_line_MHz": 3.75}, "Ni": {"Vzz_1e21_V_per_m2": -2.43, "asymmetry": 0.98, "isotope": "61Ni", "quadrupole_coupling_size_MHz": 9.53, "highest_NQR_line_MHz": 5.47}, "B1": {"Vzz_1e21_V_per_m2": 0.28, "asymmetry": 0.67, "Vzz_axis": "at 76° to its shortest bond (to B)", "isotope": "11B", "quadrupole_coupling_size_MHz": 0.274, "highest_NQR_line_MHz": 0.147}, "B2": {"Vzz_1e21_V_per_m2": 0.2, "asymmetry": 0.39, "Vzz_axis": "at 85° to its shortest bond (to B)", "isotope": "11B", "quadrupole_coupling_size_MHz": 0.196, "highest_NQR_line_MHz": 0.101}}}, "structure": {"cell": {"a": 5.997, "b": 3.125, "c": 8.159}, "sites": [["Nb", "4c", 0.1321, 0.25, 0.1326], ["Ni", "4c", 0.4997, 0.25, 0.885], ["B", "4c", 0.1724, 0.25, 0.8314], ["B", "4c", 0.2391, 0.25, 0.4233]], "relaxed_in": "r²SCAN", "starting_structure": "a calculated one from the Materials Project"}, "ground_state": {"method": "r²SCAN", "program": "our DFT code", "energy_above_hull_meV_per_atom": 0, "magnetic_order": "none"}, "notes_on_the_results": {"notes": ["By Löwdin's projections, B1's p orbital along the axis of Vzz holds 0.90 electrons, and the two across it 0.90 each on average; B2's p orbital along the axis of Vzz holds 0.93 electrons, and the two across it 0.91 each on average. These counts move charge from anions to cations, so they compare only between sites with like neighbours, and to about 0.03 electron. In our tests an imbalance of under 0.2 electron followed the gradient poorly.", "At Nb and Ni, a coarser mesh of k-points may change the gradient by up to a quarter, or by 0.04 × 10²¹ V/m² where it is small.", "Where the asymmetry is near 1, Vzz's sign and axis say little."]}, "run_times": {"this_property": ["Our DFT code, r²SCAN single point with electric field gradients, 2 runs (16 atoms): 8 s (600 k-points) and 23 s (1,200 k-points) on 16 vCPUs.", "Our DFT code, r²SCAN single point (16 atoms, 600 k-points): 13 s on 16 vCPUs (AMD EPYC).", "Together these used 12 vCPU-minutes."]}}